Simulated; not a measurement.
{"formula": "BaTiSe2S", "space_group": "P4/mmm", "property": "optical response and colour of a metal", "method": {"name": "r²SCAN+rVV10", "program": "dft", "known_error": "In our tests on 21 metals, its reflectance near 633 nm missed the measured one by 4 percentage points in the median, but by 19 to 28 in copper, TiN and AuAl₂, and in an earlier test by 38 in VN."}, "notes": ["The spectrum is that of independent particles, without local fields or spin–orbit coupling. The free electrons' damping isn't calculated, but taken as 0.1 eV. The transitions between bands are smeared by 0.1 eV, and their lifetimes, which would smooth peaks and dips, are left out.", "A reflectance is a flat surface's at normal incidence, and the colour is that of its mirror reflection in daylight. They and ε are means over polarisations. The film is free-standing and has that mean ε, and the sunlight is AM1.5G. The sphere is far smaller than the wavelength, and a value for a range is a mean over photon energy."], "caution": "Some of these results are doubtful; see the notes after them.", "structure": {"cell": {"a": 5.074, "c": 4.732}, "sites": [["Ba", "1a", 0, 0, 0], ["Ti", "1d", 0.5, 0.5, 0.5], ["Se", "2e", 0, 0.5, 0.5], ["S", "1c", 0.5, 0.5, 0]], "relaxed_in": "r²SCAN+rVV10", "starting_structure": "a calculated one from the Alexandria database"}, "values": {"unscreened_plasma_energy_of_free_electrons_eV": null, "polarisation_of_plasmon_and_onset": "none, as they are those of the mean ε", "lowest_plasmon_eV": null, "interband_onset_eV": null, "reflectance_percent": {"450 nm": 41, "550 nm": 57, "633 nm": 57, "650 nm": 56}, "permittivity_at_633_nm": {"ε1": -0.02, "ε2": 24}, "interband_ε2": {"0.5 eV": 3.5, "0.75 eV": 8.0, "1 eV": 11, "1.25 eV": 10, "1.5 eV": 12, "2 eV": 22, "3 eV": 4.1, "5 eV": 8.2}, "plasmonic_quality_−ε1/ε2_at_633_nm": 0.0, "colour_CIELAB": {"L*": 79, "a*": -6, "b*": 15, "C*": 16}, "sunlight_absorbed_by_an_opaque_piece_percent": 55, "daylight_through_a_10_nm_film_percent": 30, "width_of_hyperbolic_range_eV": 0.0, "absorption_of_a_small_sphere_in_water_um2_per_um3": {"400 to 700 nm": 29, "700 to 1350 nm": 3.4}, "mean_interband_ε2_from_800_to_2500_nm": 9.4}, "ground_state": {"method": "r²SCAN+rVV10", "program": "dft", "energy_above_hull_meV_per_atom": 82, "magnetic_order": "none"}, "notes_on_the_results": {"notes": ["In this method it is a semimetal, whose few free carriers depend on how the Fermi level is smeared. Their plasma energy comes out about 1.4 eV, which is too rough to count as a value, and the plasmon gets none either.", "Up to 8 eV, the mean ε₂ of the transitions between bands has local peaks of 28 at 1.9 eV and 10 at 5.2 eV. It is already over 1 at 0.3 eV, the lowest energy that is looked at, so no onset is given.", "At 633 nm, by axis, ε is 0.42 + 22i across c and −0.91 + 29i along c. Depending on the polarisation, it reflects 55% across c and 60% along c, a contrast of 5 points.", "Between 0.5 and 5 eV, a small sphere of it in water absorbs with its most prominent peak at 2.84 eV, where its cross-section for each volume is 51 μm² per μm³ and ε is −1.9 + 4.5i for the polarisation that absorbs most. The sphere's plasmon needs ε₁ near −3.5 and a small ε₂.", "From 6.88 eV to 7.33 eV, ε₁ is negative for one polarisation and positive for another, and that is the widest of several such stretches. But to count as hyperbolic it has to be larger in size than ε₂ in both, and no such range is 0.05 eV wide. Within that stretch it comes nearest at 7.08 eV, where ε is 0.69 + 3.6i across c and −0.38 + 4.2i along c."]}, "run_times": {"this_property": ["r²SCAN+rVV10 single point with independent-particle optics (5 atoms, 490 k-points, 245-point k-mesh for the optics, 78 bands, k·p interpolation between the k-points): 44 s on 4 vCPUs (Intel Xeon)."]}}